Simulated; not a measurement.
{"formula": "HgSnSe", "space_group": "R3m", "property": "refractive index and optical absorption", "method": {"name": "r²SCAN+rVV10 by independent particles, moved to HSE06's gap, without excitons, local fields, phonons or spin–orbit coupling", "program": "dft", "known_error": "In our tests on 54 crystals with direct gaps over 1.2 eV, it missed the refractive index measured below the gap by 3% on average, while Abbe numbers were about a quarter too high, and absorption near the edge was often only half the measured."}, "notes": ["Local fields would lower the index and the absorption most for light polarised perpendicular to its layers. In our tests on four layered semiconductors, that index less the one within the layers was 0.2 to 0.6 too high, so a large birefringence may be half the real one, and a small one many times too small or of the wrong sign. If p, d or f levels of Hg form a band edge, spin–orbit coupling mixes them, which can brighten a weak or forbidden transition, though not one that parity forbids, and can shrink the spread between polarisations.", "The onsets share the error of HSE06's gap. In our tests on 150 semiconductors to which it gave 1 to 4 eV, HSE06 missed the measured gap by 0.3 eV on average, and was up to about 1 eV too narrow in ionic ones.", "Coordinates of k are in the reciprocal axes of the conventional cell.", "The remaining notes are on the crystal's structure and ground state.", "The gap in r²SCAN+rVV10 is typically 20 to 30% too narrow, by our tests."], "caution": "Some of these results are doubtful; see the notes after them.", "values": {"refractive_index_at_long_wavelengths": 2.9, "electronic_permittivity": 8.41, "refractive_index_at_589_nm": 3.92, "refractive_index_at_589_nm_by_polarisation": {"across c": 3.79, "along c": 4.18}, "birefringence_at_long_wavelengths": 0.031, "birefringence_at_589_nm": 0.388, "abbe_number": null, "onset_of_direct_absorption_at_1_per_μm_eV": 1.85, "onset_above_band_gap_eV": 0.27, "onset_of_direct_absorption_at_10_per_μm_eV": 2.17, "direct_absorption_at_589_nm_per_μm": 4.0, "efficiency_of_an_ideal_solar_cell_0.5_μm_thick_by_direct_absorption_percent": 21.1}, "structure": {"cell": {"a": 3.761, "c": 25.84}, "sites": [["Hg", "3a", 0, 0, 0], ["Sn", "3a", 0, 0, 0.1428], ["Se", "3a", 0, 0, 0.8714]], "relaxed_in": "r²SCAN+rVV10", "starting_structure": "a calculated one from the Alexandria database"}, "ground_state": {"method": "r²SCAN+rVV10", "program": "dft", "energy_above_hull_meV_per_atom": 193, "magnetic_order": "none"}, "notes_on_the_results": {"notes": ["Every transition is moved up by 0.18 eV, which makes the least direct gap 1.79 eV, as in HSE06. The band gap in HSE06 is 1.58 eV, and without phonons nothing is absorbed between the two.", "The transition across r²SCAN+rVV10's least direct gap, at a point near k = (0.33, 0.33, 0), is weak: its Kane energy 2|p|²/m is 0.12 eV, as a mean over polarisations (0.16 across c and 0.04 along c). The first transition at that point whose mean Kane energy is 1 eV or more lies 1.49 eV higher.", "Some polarisation reaches 1 per μm at 1.81 eV, and at 1.97 eV all of them do, a spread of 0.15 eV. By axis, it is first reached at 1.81 eV across c and 1.97 eV along c.", "Up to 9 eV, the mean ε₂, smoothed by 0.1 eV, has peaks of 12 at 3.4 eV, 13 at 4.0 eV and 8.2 at 5.8 eV.", "Light of 589 nm lies above the direct gap, so the index there is the real part of a complex one, which we haven't tested and which can change fast with the wavelength. The mean index rises by 0.0004 from 656 to 486 nm, for an Abbe number of 8275.2, which doesn't count, since the crystal absorbs at or near those wavelengths.", "Sunlight (AM1.5G) offers 26.1 mA/cm² above the band gap of 1.58 eV, of which a film 500 nm thick on a mirror, with no reflection at its front, absorbs 18.0 by direct transitions. With only the radiative loss of a perfect absorber with that gap, a film's efficiency would be 21.1%.", "Spin–orbit coupling, which is left out, narrows the least direct gap by 0.05 eV, and may move the onsets by as much.", "The remaining notes are on the crystal's structure and ground state.", "Another structure of this formula, one from Alexandria in space group Cmme, lies 150 meV per atom below the crystal."]}, "run_times": {"this_property": ["HSE06 single point with band energies (3 atoms, 196 k-points, bands at 7 k-points): 25 s on 16 vCPUs (AMD EPYC).", "r²SCAN+rVV10 single point with independent-particle optics (3 atoms, 200 k-points, 44 bands, k·p interpolation between the k-points): 19 s on 4 vCPUs (AMD EPYC).", "r²SCAN+rVV10 single point with independent-particle optics (3 atoms, 200 k-points, 1 k-point for the optics, 7 empty bands): 15 s on 4 vCPUs (AMD EPYC).", "Together these used 8.9 vCPU-minutes."]}}